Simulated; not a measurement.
{"formula": "NiO", "space_group": "Fm-3m", "property": "relaxed structure and ground state", "method": {"name": "vdW-DF2", "program": "VASP 6.6.1", "in_general": "The crystal is relaxed with density functional theory in VASP, a plane-wave PAW code, using vdW-DF2, a nonlocal van der Waals functional, with spin. DFT starts from a learned potential's guess (PET-MAD or PET-OMat) where that lies near the starting structure, and from the starting structure too where the guess goes far. A few collinear magnetic orders are tried wherever a moment survives, and the relaxation keeps the starting symmetry unless such an order lowers it. All this is at 0 K, for perfectly ordered crystals, without zero-point energy, spin–orbit coupling or a Hubbard U. VASP gives the energies, forces and stresses, and our own optimiser moves the atoms and the cell, with the stress corrected for the finite cutoff.", "caveats": ["This functional's exchange is a GGA's, which makes a magnetic insulator's gap far too narrow, or closes it. In our test rev-vdW-DF2 gave NiCl₂ 1.0 eV, where HSE06 gave 4.2."]}, "notes": ["This functional's exchange is a GGA's, which makes a magnetic insulator's gap far too narrow, or closes it. In our test rev-vdW-DF2 gave NiCl₂ 1.0 eV, where HSE06 gave 4.2."], "values": {"volume_Å3_per_atom": 9.96, "density_g_per_cm3": 6.23, "formation_energy_eV_per_atom": -0.942, "band_gap_eV": 1.05, "least_direct_gap_eV": 1.29, "magnetic_order": "antiferromagnetic", "net_spin_moment_μB_per_formula_unit": 0.0, "largest_atomic_spin_moment_μB": 1.41}, "structure": {"cell": {"a": 4.303}, "sites": [["Ni", "4a", 0, 0, 0], ["O", "4b", 0.5, 0.5, 0.5]], "relaxed_in": "vdW-DF2", "starting_structure": "a measured one from the Crystallography Open Database", "before_relaxation": {"space_group": "Fm-3m", "cell": {"a": 4.177}, "sites": [["Ni", "4a", 0, 0, 0], ["O", "4b", 0.5, 0.5, 0.5]]}}, "measured": ["Measured at an unlisted temperature: a = 4.177 Å (Malingowski et al., Inorganic Chemistry, 2012; COD 4329325). The relaxed volume is 9.3% larger."], "notes_on_the_results": {"notes": ["Relaxed NiO: space group Fm-3m, 2 atoms in the primitive cell, 9.96 Å³ per atom, 6.23 g/cm³", "Neighbours: Ni has 6 O at 2.15 Å [NiO₆ octahedron]. O has 6 Ni at 2.15 Å. The shortest Ni–Ni distance is 3.04 Å.", "Formation energy: −0.942 eV per atom, from ferromagnetic fcc Ni (space group Fm-3m) and O₂ molecules.", "Magnetism: antiferromagnetic, with no net moment. Spins are opposed in half of the Ni–Ni pairs at 3.04 Å and in all at 4.30 Å. The spins form alternating (111) layers, 2.5 Å apart. The pairs that O bridges at over 140° are Ni–O–Ni at 4.30 Å (180°), all opposed. The moments within atomic spheres, whose radii are about 0.4 of each atom's shortest bond and so grow with it, are Ni ±1.41 μB.", "This is the lowest state found from seven collinear starts. On the structure relaxed from parallel spins, rougher runs with fewer k-points give the states these energies in meV per Ni, by the share of Ni–Ni pairs that are opposed: this order (half at 3.07 Å and all at 4.34 Å), −227; 1/4 at 3.07 Å and half at 4.34 Å, −135; 1/3 at 3.07 Å and 1/3 at 4.34 Å, −79; 2/3 at 3.07 Å and 1/3 at 4.34 Å, −67; parallel, 0. With each relaxed and with the full k-points, this state lies 232 meV per Ni below parallel spins. The list leaves out further states, from +27 up. In the list, the states at −79, −67 and 0 are metals.", "This order strains the crystal by up to 0.2%, which is averaged out in the structure above.", "Band gap (vdW-DF2): 1.05 eV, indirect. The least direct gap is 1.29 eV. That is in the zone of the magnetic cell, which is twice as large as the crystal's primitive cell and folds its bands."]}, "run_times": {"this_calculation": ["VASP, vdW-DF2 single point, 12 runs: from 11 s (2 atoms, 9×9×9 k-mesh, light settings) to 49 s (4 atoms, 500 k-points, spin-polarised) on 16 vCPUs, summing to 6.2 min.", "The learned potential PET-OMat, finite-difference Hessian to precondition DFT's relaxation, 3 runs: from 5 s (2 atoms) to 10 s (4 atoms) on 4 vCPUs, summing to 22 s.", "VASP, vdW-DF2 relaxation, 3 runs (spin-polarised): from 55 s (4 atoms, 108 k-points, 3 steps) to 77 s (2 atoms, 17×17×17 k-mesh, 3 steps) on 16 vCPUs, summing to 3.4 min.", "VASP, vdW-DF2 single point with band energies (4 atoms, 500 k-points, bands at 212 k-points, spin-polarised): 94 s on 16 vCPUs (AMD EPYC).", "Together these used 3.0 vCPU-hours."]}}